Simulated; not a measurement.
{"formula": "NaMnF3", "space_group": "Pnma", "property": "relaxed structure and ground state", "method": {"name": "B3LYP", "program": "dft", "in_general": "The crystal is relaxed with density functional theory in a plane-wave PAW code, using B3LYP, a hybrid functional that was fitted to molecules, with a fifth of exact exchange, with spin. DFT starts from a learned potential's guess (PET-MAD or PET-OMat) where that lies near the starting structure, and from the starting structure too where the guess goes far. A few collinear magnetic orders are tried wherever a moment survives, and the relaxation keeps the starting symmetry unless such an order lowers it. All this is at 0 K, for perfectly ordered crystals, without zero-point energy, spin–orbit coupling, a Hubbard U or long-range dispersion forces. Here r²SCAN relaxes each crystal first and searches its magnetic orders. B3LYP then relaxes it again on a coarser k-mesh, and its energy is corrected to the usual mesh by the change that r²SCAN shows between the two. In HSE06, where we tested it, that leaves an error of about 2 meV per atom in an insulator, and up to 20 in a metal. Where both functionals give a crystal no moments and a gap of over 0.15 eV, and r²SCAN shows that the coarser mesh displaces its structure, that is corrected in the same way."}, "structure": {"cell": {"a": 5.778, "b": 8.07, "c": 5.576}, "sites": [["Na", "4c", 0.0542, 0.25, 0.5147], ["Mn", "4a", 0, 0, 0], ["F", "4c", 0.4456, 0.25, 0.3818], ["F", "8d", 0.1963, 0.563, 0.3075]], "relaxed_in": "B3LYP", "starting_structure": "a measured one from the Crystallography Open Database", "before_relaxation": {"space_group": "Pnma", "cell": {"a": 5.747, "b": 8.004, "c": 5.548}, "sites": [["Na", "4c", 0.0532, 0.25, 0.4926], ["Mn", "4a", 0, 0, 0], ["F", "4c", 0.4466, 0.25, 0.3792], ["F", "8d", 0.1935, 0.5578, 0.3124]]}}, "values": {"volume_Å3_per_atom": 13.0, "density_g_per_cm3": 3.45, "formation_energy_eV_per_atom": -3.03, "band_gap_eV": 4.98, "least_direct_gap_eV": 5.08, "magnetic_order": "antiferromagnetic", "net_spin_moment_μB_per_formula_unit": 0.0, "largest_atomic_spin_moment_μB": 4.25}, "measured": ["Measured at an unlisted temperature: a = 5.747 Å, b = 8.004 Å and c = 5.548 Å (Ricerca Scientifica 39, 21, 1969; COD 1527946). The relaxed volume is 1.9% larger. In the measured cell, the relaxed fractional coordinates put every atom within 0.13 Å of its measured place."], "notes_on_the_results": {"notes": ["Relaxed NaMnF₃: space group Pnma, 20 atoms in the primitive cell, 13.00 Å³ per atom, 3.45 g/cm³", "Neighbours: Na has 8 F at 2.30 to 2.90 Å [1 more F at 3.42 Å]. Mn has 6 F (4 at 2.12 and 2 at 2.15 Å) [MnF₆ octahedron, angles 87 to 93°]. F1 has 2 Mn at 2.15 Å and 2 Na at 2.30 and 2.38 Å. F2 has 2 Mn at 2.12 Å and 3 Na (1 at 2.31, 1 at 2.65 and 1 at 2.90 Å). The shortest Na–Mn distance is 3.27 Å and Na–Na 3.90 Å.", "Formation energy: −3.030 eV per atom, from bcc Na (space group Im-3m), antiferromagnetic δ-Mn (space group Im-3m, not its usual form) and F₂ molecules.", "Magnetism: antiferromagnetic, with no net moment. Spins are opposed in all of the Mn–Mn pairs at 4.02 Å and in all at 4.04 Å. The spins form alternating (110) layers, 2.3 Å apart. The pairs that F bridges at over 140° are Mn–F–Mn at 4.02 Å (143°) and 4.04 Å (140°), all opposed. The moments within atomic spheres, whose radii are about 0.4 of each atom's shortest bond and so grow with it, are Mn ±4.25 μB. r²SCAN searched the magnetic orders from 17 collinear starts, and its best with opposed spins was then relaxed in B3LYP, as were parallel spins. In B3LYP it lies 33 meV per Mn below them. In r²SCAN itself, the best order with opposed spins lies 37 meV per Mn below parallel spins.", "r²SCAN had relaxed the crystal to 12.55 Å³ per atom.", "Band gap (B3LYP): 4.98 eV, indirect, from the zone-boundary point k = (0, 0.5, 0.5) to Γ. The least direct gap is 5.08 eV, at Γ. On this structure r²SCAN's gap is 3.13 eV, and its least direct gap is 3.23 eV. Here k is in the reciprocal axes of the conventional cell."]}, "run_times": {"this_calculation": ["r²SCAN single point, 18 runs (spin-polarised): from 7 s (20 atoms, 24 k-points, light settings) to 36 s (40 atoms, 12 k-points, light settings) on 4 vCPUs, summing to 5.0 min.", "r²SCAN single point, 8 runs (spin-polarised): from 6 s (40 atoms, 16 k-points, light settings) to 18 s (20 atoms, 150 k-points) on 16 vCPUs, summing to 74 s.", "r²SCAN relaxation (20 atoms, 36 k-points, spin-polarised, 6 steps): 9 s on 16 vCPUs (Intel Xeon).", "B3LYP single point, 2 runs (20 atoms, 18 k-points, spin-polarised): 21 to 26 s each on 16 vCPUs (AMD EPYC).", "PBEsol+U single point, 2 runs (20 atoms, 18 k-points, spin-polarised): 12 to 14 s each on 4 vCPUs (Intel Xeon).", "B3LYP single point, 2 runs (20 atoms, 18 k-points, spin-polarised): 48 to 63 s each on 16 vCPUs (AMD EPYC).", "B3LYP relaxation, 2 runs (20 atoms, 18 k-points, spin-polarised): 68 s (6 steps) and 72 s (5 steps) on 16 vCPUs.", "r²SCAN single point with band energies, 3 runs (20 atoms, 150 k-points, spin-polarised): from 13 s (bands at 20 k-points) to 37 s (bands at 10 k-points) on 16 vCPUs (Intel Xeon), summing to 82 s.", "B3LYP single point with band energies (20 atoms, 24 k-points, bands at 2 k-points, spin-polarised): 35 s on 16 vCPUs (AMD EPYC).", "Together these used 2.6 vCPU-hours."]}}